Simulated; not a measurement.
{"formula": "Sr2NiCuN", "space_group": "P4/mmm", "property": "Bader charges", "method": {"name": "r²SCAN, with Bader's analysis of the density", "program": "our DFT code", "known_error": "In our tests on over 100 crystals, our DFT code's and VASP's mean charges of an element differed by 0.01 e in the median, and by about 0.3 e at most, in perchlorates, where our DFT code's match a calculation with all the electrons."}, "notes": ["A Bader charge is not an oxidation state: in a salt it's usually smaller, and in an alloy it also counts how the atoms share the space.", "Our own script averages the atoms' charges, and gives any maximum of the density on a bond between two like atoms of a non-metal or metalloid to those atoms.", "Electrons between the atoms, as in an electride, count as an atom's unless the density has a maximum there."], "caution": "The crystal's structure or ground state is in some doubt; see the notes after the results.", "structure": {"cell": {"a": 5.332, "c": 3.577}, "sites": [["Sr", "2e", 0, 0.5, 0.5], ["Ni", "1a", 0, 0, 0], ["Cu", "1c", 0.5, 0.5, 0], ["N", "1b", 0, 0, 0.5]], "relaxed_in": "r²SCAN", "starting_structure": "a calculated one from the Alexandria database"}, "values": {"mean_charges_e": {"Sr": 1.32, "Ni": -0.06, "Cu": -1.07, "N": -1.5}, "mean_basin_volumes_Å3": {"Sr": 19.1, "Ni": 19.5, "Cu": 29.7, "N": 14.2}}, "ground_state": {"method": "r²SCAN", "program": "our DFT code", "energy_above_hull_meV_per_atom": 83, "magnetic_order": "ferromagnetic", "kind_of_order_is_decided_in_this_method": false}, "notes_on_the_results": {"notes": ["The remaining notes are on the crystal's structure and ground state.", "The magnetic order is undecided, since the lowest states are too close to rank with confidence. DFT often gives a metal weak moments that the real one lacks, so this one's may not be real."]}, "run_times": {"this_property": ["Our DFT code, r²SCAN single point with Bader charges (5 atoms, 896 k-points, spin-polarised): 53 s on 4 vCPUs (Intel Xeon)."]}}